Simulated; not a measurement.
{"formula": "VMo2CoP4", "space_group": "P-3m1", "property": "plasma frequency and Fermi velocity", "method": {"name": "r²SCAN", "program": "The DFT code and BoltzTraP2 26.3.1", "known_error": "In our tests on 28 metals, its plasma frequencies missed the measured ones by 13% in the median and were mostly too high, most of all in the magnets Fe and FeSn, at 1.7 and 2.6 times the measured."}, "notes": ["BoltzTraP2 interpolated the bands from 1886 irreducible k-points. The sums over the Fermi surface are at 300 K, without spin–orbit coupling, averaged over magnetic domains. The plasma frequency is Drude's, unscreened. All electrons are taken to have one mean free path λ, which isn't calculated. Correlations that make electrons heavier are left out.", "These are the figures of the magnetic order that is given, and can change much with that order.", "The remaining notes are on the crystal's structure and ground state.", "r²SCAN puts the magnetic metals Cr, Fe and Co too low in energy beside many of their compounds, so one that has been made can seem unstable, most of all where that element is among its competing phases.", "r²SCAN can give a metal moments that are too large, or that the real one lacks, and can choose the wrong order."], "structure": {"cell": {"a": 3.259, "c": 11.813}, "sites": [["V", "1a", 0, 0, 0], ["Mo", "2c", 0, 0, 0.2641], ["Co", "1b", 0, 0, 0.5], ["P", "2d", "1/3", "2/3", 0.1287], ["P", "2d", "1/3", "2/3", 0.3965]], "relaxed_in": "r²SCAN", "starting_structure": "a calculated one from the Open Quantum Materials Database"}, "values": {"plasma_frequency_eV": 3.0, "rms_fermi_velocity_1e5_m_per_s": 3.31, "resistivity_times_mean_free_path_1e-16_ohm_m2": 19.5, "lowest_plasma_frequency_eV": 2.61, "highest_plasma_frequency_eV": 3.65, "resistivity_times_mean_free_path_along_best_axis_1e-16_ohm_m2": 15.9, "resistivity_times_mean_free_path_along_worst_axis_1e-16_ohm_m2": 22.0}, "ground_state": {"method": "r²SCAN", "program": "dft", "energy_above_hull_meV_per_atom": 14, "magnetic_order": "antiferromagnetic"}, "notes_on_the_results": {"notes": ["The plasma frequency is 2.61 eV in the ab plane and 3.65 along c, with a root mean square of 3.00. On their own k-mesh, these sums have 0.43 states per eV and atom at the Fermi level.", "The resistivity times λ is 22.0 × 10⁻¹⁶ Ω m² in the ab plane and 15.9 along c, with a harmonic mean of 19.5."]}, "run_times": {"this_property": ["r²SCAN single point with band energies, 11 runs (16 atoms, 486 k-points, spin-polarised): from 52 s (bands at 96 k-points) to 84 s (bands at 320 k-points) on 16 vCPUs (AMD EPYC), summing to 12 min.", "BoltzTraP2, band interpolation and Boltzmann transport, 4 runs (16 atoms, 12 bands): from 4 s (96 irreducible k-points) to 16 s (1,886 irreducible k-points) on 4 vCPUs, summing to 31 s.", "Together these used 3.3 vCPU-hours."]}}